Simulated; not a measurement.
{"formula": "Th3AmO8", "space_group": "R-3m", "property": "Bader charges", "method": {"name": "r²SCAN, with Bader's analysis of the density", "program": "our DFT code", "known_error": "In our tests on over 100 crystals, our DFT code's and VASP's mean charges of an element differed by 0.01 e in the median, and by about 0.3 e at most, in perchlorates, where our DFT code's match a calculation with all the electrons."}, "notes": ["Sites are numbered by element in the order of the structure's list, and are given only where an element's atoms differ by 0.05 e or more.", "A Bader charge is not an oxidation state: in a salt it's usually smaller, and in an alloy it also counts how the atoms share the space.", "Our own script averages the atoms' charges, and gives any maximum of the density on a bond between two like atoms of a non-metal or metalloid to those atoms.", "The values leave out spin–orbit coupling.", "The remaining notes are on the crystal's structure and ground state.", "Nearly all the compounds of Am from which the hull is built are copies of like elements' compounds, so a missing competing phase is likelier than usual.", "A partly filled 5f shell has several states in r²SCAN, and a calculation can end in one that is up to 0.1 eV per atom above the lowest, with another gap and another ranking of the magnetic orders. In our tests against measurement, r²SCAN bound trivalent americium too weakly, by about 0.8 eV for each Am atom, and tetravalent by 0.4. So it can make americium divalent where it really isn't.", "r²SCAN puts the filled 5f levels of americium too high and the empty ones too low, so the real gap may be much wider than r²SCAN's, as it was by 1.5 to 2 eV in our tests of three dioxides.", "r²SCAN can choose the wrong magnetic order, or give one to a crystal that really has none."], "caution": "The crystal's structure or ground state is in some doubt; see the notes after the results.", "structure": {"cell": {"a": 3.945, "c": 38.091}, "sites": [["Th", "3a", 0, 0, 0], ["Th", "6c", 0, 0, 0.2479], ["Am", "3b", 0, 0, 0.5], ["O", "6c", 0, 0, 0.0641], ["O", "6c", 0, 0, 0.1857], ["O", "6c", 0, 0, 0.312], ["O", "6c", 0, 0, 0.4402]], "relaxed_in": "r²SCAN", "starting_structure": "a guess, made by putting other elements into another crystal's structure, with its cell estimated from like compounds, by learned potentials and a fit to DFT's volumes"}, "values": {"mean_charges_e": {"Th": 2.77, "Am": 2.41, "O": -1.34}, "charges_of_unlike_sites_e": {"O1": -1.39, "O2": -1.27, "O3": -1.39, "O4": -1.33}, "mean_basin_volumes_Å3": {"Th": 17.1, "Am": 15.3, "O": 13.1}}, "ground_state": {"method": "r²SCAN", "program": "our DFT code", "energy_above_hull_meV_per_atom": 21, "magnetic_order": "antiferromagnetic"}, "notes_on_the_results": {"notes": ["The remaining notes are on the crystal's structure and ground state.", "The ground state's moments on americium are the spins alone, without the orbital moments that spin–orbit coupling brings. The real moments on americium, and their order, may be quite different, or they may vanish.", "Against the structure on which the magnetic orders were first compared, the lowest one's relaxation strains the crystal by up to 1.5% and shifts atoms by up to 0.04 Å."]}, "run_times": {"this_property": ["Our DFT code, r²SCAN single point with Bader charges (24 atoms, 120 k-points, spin-polarised): 53 s on 16 vCPUs (Intel Xeon)."]}}